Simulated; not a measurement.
{"formula": "SrSeO3", "space_group": "P2_1/m", "property": "point defect", "of": {"defect": "interstitial O"}, "method": {"name": "HSE06 supercell at one k-point, with the atoms held where r²SCAN left them after a search in PBEsol, and corrected for its size", "program": "VASP 6.6.1, with our DFT code for the band gap and the permittivities, and pydefect 0.10.1 for the correction", "known_error": "This sort of defect wasn't checked systematically, but donors' levels deeper than 0.1 eV were 0.3 eV from measured ones on average, and anion vacancies' 0.5 eV; it binds localised holes less deeply than our study in r²SCAN, by up to 2 eV in the widest gaps."}, "notes": ["Charges from +2 to −2 were calculated, in a supercell of 60 atoms whose images lie 10.5 Å apart. There, at one mean-value k-point, away from Γ, VASP relaxed 18 defect structures with PBEsol, and then, with r²SCAN, the best at each charge that the defect held. A relaxation stops, often at its first step in the second functional, once it is predicted to gain under 4 meV more in the first or 8 meV in the second, and that gain is counted. One that runs out of steps may have up to 50 meV left. The size correction (after Kumagai and Oba) uses a static permittivity of 7.7 to 18.5 by axis.", "VASP then ran HSE06 on six of the defect's structures and on the perfect cell, with the atoms held. Those are the states that were stable in r²SCAN or might become so, and the hybrid hasn't tested any other charge. The valence-band top is the perfect cell's highest level, moved by r²SCAN's step from its k-point to the true top, and the gap of 5.1 eV is HSE06's by our DFT code.", "Each charge's spin was chosen at a k-point that splits degenerate levels, and in PBEsol unless another came close there, so a higher one may be the true one. Only its likeliest places were calculated, so a lower one may have been missed. Only the nearest neighbours are listed, so longer bonds may be left out.", "The remaining notes are on the crystal's structure and ground state.", "The gap in r²SCAN is typically 20 to 30% too narrow, by our tests."], "caution": "Some of these results are doubtful; see the notes after them.", "values": {"host_band_gap_eV": 5.15, "stable_charges": [2, 0, -1, -2], "further_charges_may_be_stable": true, "transition_levels": [{"charges": "+2/0", "above_valence_band_eV": 0.62, "below_conduction_band_eV": 4.53}, {"charges": "0/-1", "above_valence_band_eV": 2.46, "below_conduction_band_eV": 2.69}, {"charges": "-1/-2", "above_valence_band_eV": 3.21, "below_conduction_band_eV": 1.94}]}, "structure": {"cell": {"a": 4.469, "b": 5.476, "c": 6.55, "beta": 107.23}, "sites": [["Sr", "2e", 0.1563, 0.25, 0.2997], ["Se", "2e", 0.4326, 0.25, 0.8422], ["O", "2e", 0.8275, 0.25, 0.8899], ["O", "4f", 0.3222, 0.0103, 0.6708]], "relaxed_in": "r²SCAN", "starting_structure": "a measured one from the Crystallography Open Database"}, "ground_state": {"method": "r²SCAN", "program": "our DFT code", "energy_above_hull_meV_per_atom": 0, "magnetic_order": "none"}, "notes_on_the_results": {"notes": ["As the Fermi level rises through the gap, the defect's charge goes from +2 to 0, then −1, then −2. (+2/0) lies 0.62 eV above the valence-band top and 4.53 eV below the conduction-band bottom. It takes more than one electron at once, but there the charge +1 lies 0.04 eV higher, so near that a negative U isn't shown. (0/−1) lies 2.46 eV above the valence-band top and 2.69 eV below the conduction-band bottom. (−1/−2) lies 3.21 eV above the valence-band top and 1.94 eV below the conduction-band bottom.", "Counting from the valence-band top, the study from r²SCAN's energies, in the same gap, has (+2/+1) at 0.59 eV; (+1/0) at 0.72 eV; (0/−1) unsettled at 2.00 eV; (−1/−2) at 3.43 eV. That study's energy at a charge of −1 isn't plain r²SCAN's, whose self-interaction tends to spread a carrier. The trapped hole's energy is taken from its orbital, as calculated in the same structure without that carrier.", "At a charge of −2, it has 2 Se at 1.97 Å and 2 Sr at 2.55 to 2.62 Å. At a charge of −1, with one unpaired electron and 86% of the atoms' spin on two O and one Se, it has 2 Se at 1.75 to 2.27 Å and 1 Sr at 2.51 Å. At a charge of 0, it has 1 O at 1.49 Å. At a charge of +2, with two unpaired electrons and 79% of the atoms' spin on two O, it has 1 O at 1.27 Å, and one Se atom has moved 0.8 Å away from it.", "At a charge of +2, HSE06 leaves a force of 2.0 eV/Å, net of any in the perfect cell, on an atom, so that state might gain up to some tenths of an eV by relaxing. With self-interaction taken out, the study in r²SCAN traps a hole 3.43 eV from the valence-band top, at a charge of −1. Methods can differ by half an eV or more on such a carrier, even on one structure.", "In the study in r²SCAN, the last hole at a charge of +2 is bound hardly more deeply, if at all, than one that traps itself in the perfect crystal, which gains 0.60 eV with its self-interaction avoided. So it may belong or pass to the host, and that charge may not be stable. HSE06 often makes so wide a gap too narrow, by a few tenths of an eV or, in the widest, by over 2 eV, so levels may lie further from one edge or both than is given, and one just inside the true gap may be missed."]}, "run_times": {"this_property": ["Our DFT code, r²SCAN single point (10 atoms, 60 k-points): 7 s on 4 vCPUs (AMD EPYC).", "Our DFT code, HSE06 single point with band energies (10 atoms, 36 k-points, bands at 2 k-points): 23 s on 16 vCPUs (AMD EPYC).", "Our DFT code, r²SCAN single point with band energies (10 atoms, 144 k-points, bands at 4 k-points): 6 s on 4 vCPUs (AMD EPYC).", "Our DFT code, r²SCAN DFPT Γ-point phonons, permittivity and Born charges with their ground state (10 atoms, 60 k-points, further k-points of its own for the field's response): 18 s on 16 vCPUs (AMD EPYC).", "pydefect, finite-size charge corrections, 27 runs: 2 s each on 4 vCPUs, summing to 54 s.", "Its runs, timed or not, include those on the perfect crystal, and the semilocal search for the defect's structures."]}}